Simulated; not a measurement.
{"formula": "Cs2SrInSb2", "space_group": "Ibam", "property": "orbital make-up of the electronic states", "method": {"name": "r²SCAN+rVV10, with Löwdin's projections of the states", "program": "our DFT code", "known_error": "In our tests on 61 crystals, our DFT code and VASP agreed within 0.05 eV on a centre and 1 point on a share nine times in ten, but another choice of orbitals often changes a share by 10 to 60% of itself, and typically moves a centre by 0.1 eV, or by 0.3 for an early metal's d and 0.7 for a metal's p."}, "notes": ["Our DFT code projects the states on free atoms' orbitals, made orthogonal by Löwdin's method, and our own script averages over energy, so counts and shares are approximate.", "A shell's centre is the mean energy of the middle 80% of its filled states, over all its element's atoms, and its marks are the means around their 10% and 90% points. Its count includes its share of the bonds, so a formally empty shell has one too.", "Energies are from the Fermi level, and states are counted down to −17 eV. A shell may have gaps between its marks, so its centre is a mean and needn't be a level. Weight in a distant band can pull a mark far out, and the centre too.", "Densities of states are of both spins, and are converged to about 5%, except beside narrow peaks and in dips. Those at the Fermi level are averaged over about 0.1 eV, so beside a steep edge they take in its tail.", "The empty d shell of Cs isn't projected on, though those of Ca, Sr and Ba are. So the other atoms' figures take in part of that weight, and can read up to about a fifth higher than they would beside one of those three.", "The rest of the states lies in shells that aren't named, such as most elements' outer s, or in no orbital, as between the atoms. Most metals' empty p shells aren't projected on, so their neighbours' counts and shares take in part of that weight.", "The empty d shell of Sr is projected on for the shares, and not for the counts.", "The d shell of Sr is wide enough to take in part of the neighbours' states, so its weight at the Fermi level can be too high.", "These states are calculated without spin–orbit coupling, which would split Cs 5p, In 5p and Sb 5p."], "structure": {"cell": {"a": 7.484, "b": 17.494, "c": 7.761}, "sites": [["Cs", "8j", 0.2399, 0.3212, 0], ["Sr", "4a", 0, 0, 0.25], ["In", "4b", 0.5, 0, 0.25], ["Sb", "8j", 0.2323, 0.5981, 0]], "relaxed_in": "r²SCAN+rVV10", "starting_structure": "a calculated one from the Alexandria database"}, "values": {"filled_shells": {"Cs 5p": {"electrons_per_atom": 6.0, "centre_eV": -10.54, "lower_mark_eV": -10.8, "upper_mark_eV": -10.2}, "In 5s": {"electrons_per_atom": 1.5, "centre_eV": -4.96, "lower_mark_eV": -8.4, "upper_mark_eV": -0.2}, "In 5p": {"electrons_per_atom": 1.8, "centre_eV": null, "lower_mark_eV": null, "upper_mark_eV": -2.0}, "Sb 5s": {"electrons_per_atom": 1.7, "centre_eV": -9.17, "lower_mark_eV": -10.1, "upper_mark_eV": -7.1}, "Sb 5p": {"electrons_per_atom": 4.3, "centre_eV": -2.18, "lower_mark_eV": -4.1, "upper_mark_eV": -1.4}}, "states_at_the_fermi_level_per_eV_per_atom": 0.28, "mean_states_per_eV_per_atom_in_ranges_from_the_fermi_level": {"−1.5 to 0 eV": 0.11, "−0.3 to 0 eV": 0.41, "0 to 0.3 eV": 0.31, "0 to 1.5 eV": 0.56}, "shares_at_the_fermi_level_percent": {"Sb 5p": 38, "In 5s": 26, "Sr 4d": 10, "In 5p": 3, "Sb 5s": 2, "the rest": 20}, "states_at_the_fermi_level_per_eV_per_atom_of_its_element": {"Sr 4d": 0.17, "In 5s": 0.43, "In 5p": 0.057, "Sb 5s": 0.018, "Sb 5p": 0.31}}, "ground_state": {"method": "r²SCAN+rVV10", "program": "our DFT code", "energy_above_hull_meV_per_atom": 87, "magnetic_order": "none"}, "notes_on_the_results": {"notes": ["Part of In 5p lies far down, among the s bands, which pull its lower mark down to −9.5 eV, and can pull its centre too, which comes out at −3.84 eV, so neither is given as a value.", "Within 1.5 eV of the Fermi level the density of states, per eV and atom and averaged over about 0.1 eV, is highest (1.06) at the upper end of that range. Unaveraged, it is under 0.002, as in a gap or a very light band, from about −1.47 to −0.62 eV."]}, "run_times": {"this_property": ["Our DFT code, r²SCAN+rVV10 single point with density of states, 2 runs (12 atoms, 5×5×5 k-mesh, 10×10×10 k-mesh for the density of states): 1.7 to 1.9 min each on 16 vCPUs (Intel Xeon).", "Of these, the runs added for the analysis of the shells (methods run: r²SCAN+rVV10) used 30 vCPU-minutes.", "Of these, the runs added for the analysis of the Fermi level (methods run: r²SCAN+rVV10) used 28 vCPU-minutes.", "A calculation may also rest on runs that weren't added for it."]}}